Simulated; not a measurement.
{"formula": "BaSr2Hf2O7", "space_group": "I4/mmm", "property": "large polarons", "method": {"name": "r²SCAN, by Fröhlich's model and Feynman's solution of it, from the band masses, the Born charges and the vibrations at Γ", "program": "dft", "known_error": "In our tests on six simple semiconductors and halides, the electrons' coupling lay within 20% of the value that follows from measurements in five (listed by Devreese, arXiv:cond-mat/0004497) and was half of it in CuCl (whose measured phonon we took from memory), and holes, edges of d or f bands and compounds of Pb, Bi or Po weren't tested."}, "notes": ["Spin–orbit coupling is left out. Where an edge is made of the levels of Hf, other than s levels, it can change that carrier's mass severalfold, and the other values change with the mass.", "Masses are in electron masses, at the polar phonons' energy from each band edge, and α is the Fröhlich coupling. The model leaves out short-range forces, which can trap a carrier whatever its α.", "Here k is in the reciprocal vectors of the cell that is given.", "The remaining notes are on the crystal's structure and ground state.", "The gap in r²SCAN is typically 20 to 30% too narrow, by our tests."], "values": {"electron_frohlich_coupling": 2.95, "electron_polaron_binding_meV": 181, "electron_polaron_mass_m_e": 1.3, "hole_frohlich_coupling": 4.76, "hole_polaron_binding_meV": 295, "hole_polaron_mass_m_e": 7.7, "mean_longitudinal_polar_phonon_meV": 58}, "structure": {"cell": {"a": 4.137, "c": 21.031}, "sites": [["Ba", "2a", 0, 0, 0], ["Sr", "4e", 0, 0, 0.1869], ["Hf", "4e", 0, 0, 0.3986], ["O", "2b", 0, 0, 0.5], ["O", "4e", 0, 0, 0.301], ["O", "8g", 0, 0.5, 0.1008]], "relaxed_in": "r²SCAN", "starting_structure": "a calculated one, made by putting other elements into a structure from the Materials Project or the Crystallography Open Database and relaxing it with the learned potential PET-OMat"}, "ground_state": {"method": "r²SCAN", "program": "dft", "energy_above_hull_meV_per_atom": 12, "magnetic_order": "none"}, "notes_on_the_results": {"notes": ["ε∞ is 3.99 and ε₀ is 46.3, and 1/ε∞ − 1/ε₀, as a mean over directions, is 0.227. The longitudinal polar modes that screen most lie between 29 and 87 meV. One mean stands for them only roughly.", "Electrons, at Γ: the conductivity mass is 0.53, and α uses ⟨√m⟩² = 0.70. Summed over the polar modes, α is 2.95, and with a mean phonon of 59 meV the length √(ħ/2mω) is 9.6 Å. The polaron is bound by 181 meV, and its mass is 1.3. With the band's anisotropy, the coupling adds to the polaron's mass, to first order, as α = 4.03 would in a round band. By direction and band, the masses run from about 0.35 to 14 or more, so one mass stands for them only roughly.", "Holes, at the zone-boundary point k = (0.5, 0.5, 0): the conductivity mass is 1.9, and α uses ⟨√m⟩² = 1.7. Summed over the polar modes, α is 4.76, and with a mean phonon of 58 meV the length √(ħ/2mω) is 6.2 Å. The polaron is bound by 295 meV, and its mass is 7.7. With the band's anisotropy, the coupling adds to the polaron's mass, to first order, as α = 5.35 would in a round band. By direction and band, the masses run from about 1.1 to 4.3 or more, so one mass stands for them only roughly. The band is no ellipsoid, and by a rough estimate its warping could change the polaron's mass by a tenth to a fifth. Another valley at Γ, 0.13 eV further from the gap, is left out.", "Each band within 0.12 eV of an edge is calculated out to 0.4 Å⁻¹ from it, and interpolated smoothly between the calculated directions. The conductivity mass is from the carriers' mean squared speed in those bands, by Boltzmann's weights. Their kT is set to two fifths of the phonons' energy, so that a parabolic band's current would be carried at that energy.", "For the coupling and the range of masses, a band is taken as a parabola in each direction, which understates α and the polaron's mass where it flattens further out. Where it doesn't reach the phonons' energy, the parabola is fitted where it comes nearest to that, and is rough. In the coupling, a split-off band counts by its Boltzmann factor at 300 K, or is left out if it's over 0.04 eV away and flat in some direction. A polaron's mass is the conductivity mass times the factor that Feynman's whole solution gives for the ellipsoid that best fits its band."]}, "run_times": {"this_property": ["r²SCAN DFPT Γ-point phonons, permittivity and Born charges with their ground state (12 atoms, 64 k-points, further k-points of its own for the field's response): 29 s on 16 vCPUs (AMD EPYC).", "r²SCAN single point with band energies, 4 runs (12 atoms, 64 k-points): from 8 s (bands at 3 k-points) to 17 s (bands at 49 k-points) on 4 vCPUs (AMD EPYC), summing to 49 s.", "r²SCAN single point with band energies (12 atoms, 64 k-points, bands at 338 k-points): 43 s on 4 vCPUs (Intel Xeon).", "Together these used 14 vCPU-minutes."]}}